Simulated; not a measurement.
{"material": "amorphous Ba₃₆Al₃₅Hf₂₉ oxide", "nominal_atomic_percent": {"Al": 14.2, "Ba": 14.6, "Hf": 11.76, "O": 59.43}, "how_its_cells_were_made": "The learned potential PET-MAD-S 1.6 cooled 6 melts of about 99 atoms (starting temperature 4200 to 4500 K) at 93 to 99 K/ps, with its pressure corrected to DFT's, to 45% of their starting temperature, and then to 300 K in a few ps. VASP, in r²SCAN+rVV10 without spin, then relaxed each glass's atoms and volume at 0 K. Springs kept the hot anions from pairing. So fast a quench leaves more disorder than a real glass has, and the composition may really crystallise or unmix.", "cells": 6, "density": {"method": "The volume that VASP's r²SCAN+rVV10 gave after the learned potential's quench.", "known_error": "It was 4% from the measured density (root mean square) in 45 oxide glasses and dense films.", "g_per_cm3": 5.71}, "thermal_conductivity": {"method": "Calculated by the harmonic theory of Allen and Feldman, in r²SCAN+rVV10 without spin, by our plane-wave PAW DFT code. That relaxed each cell's atoms again at its volume, to 0.003 eV/Å, and found its force constants by perturbation theory, at 500 eV and Γ. They were interpolated to 4×4×4 wavevectors, with the long-ranged forces of the Born charges. A mode's diffusivity sums its couplings to the others by the heat flux, and we gave that sum's delta function a Gaussian's standard deviation of 1 to 1.1 meV, which is four spacings of the lower half of the modes. The modes have Bose–Einstein statistics, and the structure is frozen at every temperature. Anharmonicity, the long free paths of sound waves, any electrons' heat and a film's interfaces are left out.", "known_error": "It usually reads low, and it failed its check on films. For about 55 bulk oxide glasses at room temperature, it gave a median 0.8 of the measured value, and 0.65 to 1.1 for eight in ten. About a quarter of those were measured as diffusivities, which we multiplied by our own heat capacities. For 19 oxide and nitride films the median was 0.8 too, but that range was 0.5 to 1.6, and it predicted the changes between one laboratory's films no better than assuming none. In–Zn and In–Ga–Zn oxides read 0.45 to 0.75, and no oxide of Hf or Zr could be checked. Other temperatures are nearly unchecked, and the cold values can be much lower still, as Si₃N₄'s was at 100 K.", "numerical_tests": "In tests on three to fourteen oxide cells each, other k-points, a higher cutoff or HSE06 moved the value at 300 K by under 2%. Twice the atoms moved Al₂O₃'s by 2%, and SiO₂'s by −1 ± 8%. VASP's force constants, with our own sum, agreed within 3% in two cells.", "at_300_k_w_per_m_k": 0.54, "its_standard_error_over_the_cells": 0.01, "by_cell_at_300_k_w_per_m_k": {"1": 0.549, "2": 0.514, "3": 0.546, "4": 0.547, "5": 0.505, "6": 0.577}, "thermal_diffusivity_at_300_k_mm2_per_s": 0.272, "by_temperature_w_per_m_k": {"100 K": 0.296, "150 K": 0.388, "200 K": 0.456, "250 K": 0.504, "300 K": 0.54, "400 K": 0.584, "500 K": 0.61, "600 K": 0.625}}, "minimum_thermal_conductivity": {"method": "Cahill and Pohl's formula, for comparison, with the speeds of sound from Voigt's averages of VASP's r²SCAN+rVV10 elastic constants. For those a learned potential proposed how the ions follow a strain.", "known_error": "For about 75 oxides and nitrides, the value at 300 K was a median 1.0 times the measured one, and 0.7 to 1.6 for eight in ten. Such cells' Young's moduli average about a fifth under the measured ones, so the speeds are probably a tenth low.", "longitudinal_and_transverse_speeds_km_per_s": [4.18, 2.2], "at_300_k_w_per_m_k": 0.71, "at_high_temperature_w_per_m_k": 0.76}, "thermodynamics": {"method": "Our harmonic sums over the same r²SCAN+rVV10 modes of our DFT code, at constant volume.", "known_error": "They weren't checked against measurements. They leave out anharmonicity, expansion, the glass transition and the configurational entropy.", "heat_capacity_j_per_g_k": {"100 K": 0.162, "150 K": 0.228, "200 K": 0.279, "250 K": 0.318, "300 K": 0.347, "400 K": 0.385, "500 K": 0.407, "600 K": 0.421}, "vibrational_entropy_at_300_k_j_per_k_and_mole_of_atoms": 22.3, "zero_point_energy_mev_per_atom": 67.1}, "vibrations": {"method": "Our sums over the same harmonic r²SCAN+rVV10 modes and Allen–Feldman diffusivities of our DFT code, with the cells pooled. A participation ratio is 1 where all atoms share a mode's energy equally.", "known_error": "They weren't checked against measurements. In four cells of various glasses, VASP's wavenumbers agreed within about 5 cm⁻¹ (root mean square). So small a cell describes the lowest band poorly, and overstates a localised mode's participation ratio.", "columns": ["per cent of the modes", "their mean diffusivity in mm²/s", "per cent of the conductivity at 300 K", "their mean participation ratio at Γ", "per cent of the infrared intensity at Γ, by the Born charges of every cell"], "by_wavenumber_per_cm": {"0 to 50": [3.7, 0.565, 10.1, 0.15, 0.2], "50 to 100": [11.4, 0.368, 20.2, 0.19, 1.3], "100 to 150": [10.1, 0.277, 13.2, 0.25, 2.6], "150 to 200": [7.9, 0.23, 8.4, 0.37, 3.8], "200 to 250": [7.6, 0.235, 7.8, 0.37, 5.3], "250 to 300": [7.2, 0.254, 7.7, 0.33, 6.4], "300 to 350": [6.6, 0.26, 6.9, 0.34, 7.6], "350 to 400": [6.1, 0.261, 5.9, 0.32, 7.7], "400 to 450": [5.6, 0.247, 4.8, 0.29, 8.1], "450 to 500": [5.2, 0.21, 3.5, 0.26, 6.8], "500 to 550": [4.6, 0.215, 2.9, 0.24, 8.5], "550 to 600": [4.1, 0.213, 2.4, 0.21, 6.5], "600 to 650": [3.7, 0.201, 1.8, 0.19, 6.8], "650 to 700": [3.5, 0.167, 1.3, 0.17, 6.2], "700 to 750": [3.7, 0.166, 1.2, 0.16, 6.9], "750 to 800": [3.5, 0.173, 1.0, 0.16, 6.4], "800 to 850": [2.9, 0.161, 0.7, 0.11, 4.9], "850 to 900": [1.7, 0.104, 0.2, 0.08, 2.5], "900 to 950": [0.4, 0.056, 0.0, 0.03, 1.0], "950 to 1000": [0.3, 0.02, 0.0, 0.03, 0.6], "1000 to 1050": [0.1, 0.012, 0.0, null, 0.0]}}, "dielectric_response": {"method": "Perturbation theory in r²SCAN+rVV10 by our DFT code, on a shifted 2×2×2 mesh, with the ions' part from the harmonic modes at Γ. One soft mode can dominate that part in a cell, so these are medians over every cell.", "known_error": "These weren't themselves checked against measurements. In 356 oxide cells both constants were a median 2% above those of a method in VASP, whose static constant erred by about 25% against measured oxides. That one was 1.6 to 1.8 times too high for five of nine films with much La or Zr, and only 0.4 to 0.6 of the four highest measured constants, those of Nb₂O₅, SrTa₂O₆, LaLuO₃ and a bismuth borate.", "electronic_dielectric_constant": 3.31, "static_dielectric_constant": 12.8, "mean_born_charges_e": {"Al": 2.62, "Ba": 2.68, "Hf": 4.32, "O": -2.14}}, "run_times": ["r²SCAN+rVV10 relaxation, perturbation theory with a field and Allen–Feldman sums in our DFT code, 6 runs (96 to 101 atoms): 611 to 826 s each on 16 vCPUs (AMD EPYC)."]}